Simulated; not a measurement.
{"fragment": "TiHF3", "formula": "TiHF3", "face": "Al₃Ti(110)", "about": "Part of a network of reactions for the thermal atomic layer deposition of Al3Ti on itself. The slab was cut from the crystal at rev-vdW-DF2's lattice (a = 3.833, c = 8.610 Å), and is 8.1 Å thick, with its lowest 57% of atoms held and Al outermost. In rev-vdW-DF2 it had the lowest surface energy of 23 endings of 9 low-index faces that aren't polar, each in its smallest cell, at chemical potentials midway between those of the film's equilibria with its two neighbouring solids. In rev-vdW-DF2's tests of this slab with Cl, CO and an adatom, a finer k-mesh than the energies' moved an energy of adsorption by up to 0.03 eV (1.9%), a wider cell (where the site was the same) by 0.007 eV (0.5%), and more held layers by 0.07 eV (4.5%), where the percentages are of those energies' mean size.", "method": "Plane-wave PAW DFT. rev-vdW-DF2 made the structures and vibrations, from starts that learned potentials proposed, and r²SCAN+rVV10, optB88-vdW and RPBE are single points on those structures. optB88-vdW is close kin to rev-vdW-DF2, so their agreement shows little, and RPBE has no dispersion, so it binds large fragments too weakly. A star marks what is adsorbed. Each fragment is alone in its cell on a clean face, where a film that grows is crowded and rough. Energies are electronic, with no zero-point energy unless they say so. The slab is Al66Ti18, with its lowest 48 atoms held, in a cell of 1.40 nm² by 22.5 Å, with a dipole correction. Its k-mesh is 2×2 shifted for structures and 3×3 shifted for energies, which are extrapolated from a Gaussian smearing of 0.2 eV. Each energy had a search for lower electronic states. rev-vdW-DF2's also tested for a magnet, and the other methods have spin only where it found one. Free molecules and solids were relaxed in rev-vdW-DF2 too, in cells and meshes of their own, and each method has one cutoff for them and the slab. Atoms count as bonded within 1.22 times the sum of their covalent radii plus 0.1 Å, and hollows of different stacking aren't told apart. Wavenumbers are with the slab held still, so by the reduced mass the stretch of a bond to one of its atoms is too low, by up to about half where that atom is much the lighter.", "search": "The learned potential PET-MAD relaxed 112 starts, which were made by docking it at random sites. It then tried 64 changes to the lowest. Another learned potential relaxed 144 more starts. DFT relaxed 2 of the proposed structures.", "known_errors": ["Against 9 binding energies of H, O and small molecules on Ru, Rh and Ir, derived from measurements, the mean absolute error was 0.33 eV (29% of the mean size) in rev-vdW-DF2, 0.49 (43%) in r²SCAN+rVV10, 0.33 (29%) in optB88-vdW and 0.29 (25%) in RPBE. In rev-vdW-DF2, all of them were too strong. RPBE's error is mostly that of NH₃ and two alkanes, which it binds too weakly or not at all. In rev-vdW-DF2, 7 differences between them of over 0.2 eV (0.61 on average) were 25% off, and 100% had the right sign. So rev-vdW-DF2 missed our pass mark (0.2 eV and 25%, with differences under 50% off and 85% right in sign). Trends between faces are barely tested. No measured case had a halogen, a precursor or a large ligand, or was on Mo or a compound.", "In all 26 whole reactions that were checked against tabulated enthalpies (of metal halides, carbonyls and RuO₄), all four methods put the way from the gaseous precursor to the film too far uphill, by a mean 1.6 to 1.9 eV a molecule (47% to 57% of the mean size). Their spread doesn't show this error, and how it's shared among the steps is unknown.", "A random 75 early fragments were searched again, about three times as hard and from another seed. In rev-vdW-DF2 that found a state over 0.1 eV lower (3% of a mean formation energy) in 6 of them, by at most 0.8 eV. The larger ones among them had had about 50 to 65 starts on PET-MAD, where later ones have 112."], "first_starts_that_became_something_else_on_PET-MAD": {"TiHF2* + F*": 5}, "formation_energy_eV": {"reaction": "Ti(solid) + 3 HF(g) → TiHF3* + H2(g)", "rev-vdW-DF2": -6.36, "r²SCAN+rVV10": -6.86, "optB88-vdW": -6.69, "RPBE": -5.45, "range": "1.41 eV, 22% of their mean size (0.50 eV without RPBE)", "signs": "agree"}, "in_rev-vdW-DF2": {"bonded": "Ti to 4 Al and 1 Ti; F to 1 Al (×3); H to 1 Al", "bonds_to_the_slab_Å": {"Ti1–Ti(s)": [2.63], "Ti1–Al(s)": [2.81, 2.84, 2.86, 2.87], "F2–Al(s)": [1.88], "F3–Al(s)": [1.88], "F4–Al(s)": [1.85], "H5–Al(s)": [1.75]}, "own_bonds_Å": {"Ti1–F2": 1.99, "Ti1–F3": 1.99, "Ti1–F4": 2.03, "Ti1–H5": 1.88}, "bader_charge_e": -1.99, "bader_charges_e": {"Ti1": 1.25, "F2": -0.85, "F3": -0.85, "F4": -0.86, "H5": -0.68}, "work_function_eV": {"clean": 4.3, "with_it": 4.45}, "d_band_centre_of_the_bonded_atoms_when_clean_eV": 1.23, "largest_move_of_a_slab_atom_Å": 0.12, "poses_and_their_eV_above_it_on_the_structures_mesh": [["Ti to 4 Al and 1 Ti; F to 1 Al (×3); H to 1 Al", 0.0], ["Ti to 5 Al; F to 1 Al (×3); H to 1 Al", 0.6]], "structure_Å": "Ti1 0.00 0.00 1.33; F2 1.33 -1.40 1.80; F3 -1.31 1.42 1.82; F4 -1.31 -1.47 1.82; H5 1.22 1.39 1.66; Ti(s) -0.02 -0.02 -1.31; Al(s) 1.39 2.09 0.08; Al(s) -1.43 -2.16 0.10; Al(s) -1.44 2.12 0.09; Al(s) 1.42 -2.15 0.07"}, "run_times": ["a search for a fragment's poses with the learned potential PET-MAD (89 atoms): 1,237 s on 16 vCPUs (Intel Xeon).", "relaxations with a learned potential, and not DFT (89 atoms): 18 s on one shared H100.", "rev-vdW-DF2 relaxation of a slab, 3 runs (84 to 89 atoms): 22 to 97 s each on 16 vCPUs (AMD EPYC, Intel Xeon).", "rev-vdW-DF2 single point on a slab, with a search for lower electronic states, 3 runs (84 to 89 atoms): 23 to 285 s each on 16 vCPUs (AMD EPYC, Intel Xeon).", "r²SCAN+rVV10 single point on a slab, with a search for lower electronic states, 2 runs (84 to 89 atoms): 82 to 110 s each on 16 vCPUs (AMD EPYC).", "optB88-vdW single point on a slab, with a search for lower electronic states, 2 runs (84 to 89 atoms): 31 to 43 s each on 16 vCPUs (AMD EPYC).", "RPBE single point on a slab, with a search for lower electronic states, 2 runs (84 to 89 atoms): 22 to 31 s each on 16 vCPUs (AMD EPYC).", "rev-vdW-DF2 force constants of an adsorbate by finite differences in the DFT code (89 atoms): 652 s on 16 vCPUs (Intel Xeon)."]}